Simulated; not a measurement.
{"layers_of": "Cl", "formula": "Cl", "series": "Only the coverage changes.", "face": "TiSi(210)", "about": "Part of a network of reactions for the thermal atomic layer deposition of TiSi on itself. The slab was cut from the crystal at rev-vdW-DF2's lattice (a = 6.520, b = 3.632, c = 4.994 Å), and is 8.2 Å thick, with its lowest 56% of atoms held and Si outermost. In rev-vdW-DF2 it had the lowest surface energy of 38 endings of 9 low-index faces that aren't polar, each in its smallest cell, at chemical potentials midway between those of the film's equilibria with its two neighbouring solids. In rev-vdW-DF2's tests of this slab with Cl, CO and an adatom, a finer k-mesh than the energies' moved an energy of adsorption by up to 0.005 eV (0.3%), a wider cell (where the site was the same) by 0.006 eV (0.4%), and more held layers by 0.03 eV (1.6%), where the percentages are of those energies' mean size.", "method": "Plane-wave PAW DFT in our DFT code. rev-vdW-DF2 made the structures and vibrations, from starts that learned potentials proposed, and r²SCAN+rVV10, optB88-vdW and RPBE are single points on those structures. optB88-vdW is close kin to rev-vdW-DF2, so their agreement shows little. RPBE has no dispersion, so it binds large fragments too weakly, to the slab and to each other. A star marks what is adsorbed. Energies are electronic, with no zero-point energy unless they say so. PET-MAD ran with D3 dispersion. The slab is Ti32Si32, with its lowest 36 atoms held, in a cell of 0.97 nm² by 25 Å, with a dipole correction. Its k-mesh is 2×2 shifted for structures and 3×3 shifted for energies, which are extrapolated from a Gaussian smearing of 0.2 eV. Each energy had a search for lower electronic states. rev-vdW-DF2's also tested for a magnet, and the other methods have spin only where it found one. Each layer is the lowest that was found with every copy whole and touching the slab, and with no atom of the slab over about 1.8 Å from its site. It has to repeat with the cell, so an order that doesn't fit is missed. Copies may not come within bonding distance, of about 1.25 single bonds, except by metal, Si or B atoms, or as bare P. Nothing here tests a layer against breaking up, or against a compound of the film.", "known_errors": ["Against 9 binding energies of H, O and small molecules on Ru, Rh and Ir, derived from measurements, the mean absolute error was 0.33 eV (29% of the mean size) in rev-vdW-DF2, 0.49 (43%) in r²SCAN+rVV10, 0.33 (29%) in optB88-vdW and 0.29 (25%) in RPBE. In rev-vdW-DF2, all of them were too strong. RPBE's error is mostly that of NH₃ and two alkanes, which it binds too weakly or not at all. In rev-vdW-DF2, 7 differences between them of over 0.2 eV (0.61 on average) were 25% off, and 100% had the right sign. So rev-vdW-DF2 missed our pass mark (0.2 eV and 25%, with differences under 50% off and 85% right in sign). Trends between faces are barely tested. No measured case had a halogen, a precursor or a large ligand, or was on Mo or a compound.", "Against the 7 densest layers seen in vacuum on Ru and Rh, the mean absolute error was 0.10 of a layer (17% of the mean size) in rev-vdW-DF2, 0.14 (23%) in r²SCAN+rVV10, 0.10 (17%) in optB88-vdW and 0.08 (14%) in RPBE. Ours end where one more molecule binds by under 30 kT, partly at assumed temperatures, and Cl's and Br's were 56% and 31% too dense in rev-vdW-DF2, though slow sticking may limit the measured ones. Against 2 measured falls of binding with coverage on Ru, the mean absolute error was 0.18 eV (41% of the mean size) in rev-vdW-DF2, 0.15 (34%) in r²SCAN+rVV10, 0.18 (40%) in optB88-vdW and 0.07 (16%) in RPBE. So rev-vdW-DF2 met our pass mark (20% in the layers, and 0.2 eV and 50% in the falls). No measured case was of a large ligand, or on Mo or a compound.", "For 42 random fragments and faces, a search twice as long from another seed differed by 0.010 eV a copy on average over 216 counts (4% of their mean change with coverage), and 0.24 at worst, where no atom of the slab had moved by over 0.8 Å. Where one had, it was 0.037 eV a copy on average over 69 counts (11% of their mean change with coverage), and 0.23 at worst.", "In 54 random cases with no spin in the narrower cells, VASP's r²SCAN+rVV10 gave the changes in a copy's mean energy with coverage within 0.011 eV of this program's on average (2.4% of their mean size), and 0.05 eV at worst."], "search": "At each count the learned potential PET-MAD began 64 to 80 relaxations, of ordered and random arrangements and of changes to the lowest. Another learned potential also ranked the lowest, with short anneals. DFT relaxed up to 4 of each count, and a lower one may exist.", "reaction": "½ Cl2(g) → Cl*", "how_to_read": "A further copy's energy is the mean for those added since the row before. Structures have z from the clean slab's highest atom. Only the last listed copy vibrates, with everything else still, and it needn't be a typical one.", "clean_face_in_rev-vdW-DF2": {"sides_Å": [[10.96, 0.0], [-4.55, 8.89]], "repeats_of_its_smallest_cell": 2, "work_function_eV": 4.59, "highest_atoms_Å": "Si 6.18 3.92 -0.66; Si 3.90 8.36 -0.66; Si 1.31 2.72 -0.66; Si -0.97 7.17 -0.66; Ti 3.59 3.91 -0.83; Ti 1.31 8.36 -0.83; Ti -0.22 0.63 -0.83; Ti -2.49 5.07 -0.83; Ti 5.59 6.35 -0.42; Ti 7.86 1.90 -0.42; Ti 0.66 5.27 -0.41; Ti 2.94 0.82 -0.42; Si 2.96 6.28 0.00; Si 5.24 1.83 0.00; Si -0.94 3.18 0.00; Si -3.21 7.63 0.00"}, "layers": [{"copies": 1, "per_nm²": 1.0, "each_further_copy_eV": {"rev-vdW-DF2": -2.32, "r²SCAN+rVV10": -2.45, "optB88-vdW": -2.39, "RPBE": -2.02, "range": "0.43 eV, 19% of their mean size (0.13 eV without RPBE)", "signs": "agree"}, "in_rev-vdW-DF2": {"copies_by_their_bonds": {"Cl to 1 Ti": 1}, "bonds_to_the_slab_Å": {"Cl–Ti": "2.25"}, "mean_bader_charge_e": -0.58, "work_function_eV": 5.08, "largest_move_of_a_slab_atom_Å": 0.32, "the_last_copy's_wavenumbers_cm-1": "58 77 296", "structure_Å": "Cl 7.86 1.62 2.14"}}, {"copies": 2, "per_nm²": 2.1, "each_further_copy_eV": {"rev-vdW-DF2": -2.31, "r²SCAN+rVV10": -2.43, "optB88-vdW": -2.38, "RPBE": -1.98, "range": "0.45 eV, 20% of their mean size (0.12 eV without RPBE)", "signs": "agree"}, "mean_of_all_copies_eV": {"rev-vdW-DF2": -2.32, "r²SCAN+rVV10": -2.44, "optB88-vdW": -2.39, "RPBE": -2.0}, "in_rev-vdW-DF2": {"copies_by_their_bonds": {"Cl to 1 Ti": 2}, "bonds_to_the_slab_Å": {"Cl–Ti": "2.24"}, "to_the_nearest_other_copy_Å": "4.94", "mean_bader_charge_e": -0.56, "work_function_eV": 5.43, "largest_move_of_a_slab_atom_Å": 0.33, "the_last_copy's_wavenumbers_cm-1": "56 76 303", "structure_Å": "Cl 7.85 1.68 2.14; Cl 5.60 6.07 2.13"}}, {"copies": 3, "per_nm²": 3.1, "each_further_copy_eV": {"rev-vdW-DF2": -2.21, "r²SCAN+rVV10": -2.32, "optB88-vdW": -2.28, "RPBE": -1.89, "range": "0.43 eV, 20% of their mean size (0.11 eV without RPBE)", "signs": "agree"}, "mean_of_all_copies_eV": {"rev-vdW-DF2": -2.28, "r²SCAN+rVV10": -2.4, "optB88-vdW": -2.35, "RPBE": -1.96}, "in_rev-vdW-DF2": {"copies_by_their_bonds": {"Cl to 1 Ti": 3}, "bonds_to_the_slab_Å": {"Cl–Ti": "2.23 to 2.24"}, "to_the_nearest_other_copy_Å": "4.95 to 5.16", "mean_bader_charge_e": -0.55, "work_function_eV": 5.74, "largest_move_of_a_slab_atom_Å": 0.34, "the_last_copy's_wavenumbers_cm-1": "56 75 303", "structure_Å": "Cl 5.59 6.07 2.12; Cl 7.82 1.65 2.14; Cl 0.36 5.43 2.12"}}, {"copies": 4, "per_nm²": 4.1, "each_further_copy_eV": {"rev-vdW-DF2": -2.22, "r²SCAN+rVV10": -2.32, "optB88-vdW": -2.29, "RPBE": -1.88, "range": "0.44 eV, 20% of their mean size (0.10 eV without RPBE)", "signs": "agree"}, "mean_of_all_copies_eV": {"rev-vdW-DF2": -2.26, "r²SCAN+rVV10": -2.38, "optB88-vdW": -2.34, "RPBE": -1.94}, "in_rev-vdW-DF2": {"copies_by_their_bonds": {"Cl to 1 Ti": 4}, "bonds_to_the_slab_Å": {"Cl–Ti": "2.23"}, "to_the_nearest_other_copy_Å": "4.99", "mean_bader_charge_e": -0.53, "work_function_eV": 5.98, "largest_move_of_a_slab_atom_Å": 0.33, "the_last_copy's_wavenumbers_cm-1": "55 75 309", "structure_Å": "Cl 0.40 5.39 2.13; Cl 2.68 0.94 2.13; Cl 5.54 6.07 2.12; Cl 7.82 1.61 2.12"}}, {"copies": 6, "per_nm²": 6.2, "each_further_copy_eV": {"rev-vdW-DF2": -1.92, "r²SCAN+rVV10": -1.99, "optB88-vdW": -1.92, "RPBE": -1.25, "range": "0.74 eV, 42% of their mean size (0.07 eV without RPBE)", "signs": "agree"}, "mean_of_all_copies_eV": {"rev-vdW-DF2": -2.15, "r²SCAN+rVV10": -2.25, "optB88-vdW": -2.2, "RPBE": -1.71}, "in_rev-vdW-DF2": {"copies_by_their_bonds": {"Cl to 1 Ti": 3, "Cl to 2 Ti": 2, "Cl to 1 Si and 2 Ti": 1}, "bonds_to_the_slab_Å": {"Cl–Si": "2.25", "Cl–Ti": "2.23 to 2.67"}, "to_the_nearest_other_copy_Å": "3.19 to 3.91", "mean_bader_charge_e": -0.58, "work_function_eV": 5.84, "largest_move_of_a_slab_atom_Å": 0.34, "the_last_copy_is_bonded": "Cl to 1 Si and 2 Ti", "the_last_copy's_wavenumbers_cm-1": "142 170 249", "structure_Å": "Cl 7.86 3.97 1.47; Cl 2.77 0.87 2.14; Cl 5.39 6.40 2.13; Cl 0.49 5.35 2.14; Cl 2.14 9.44 1.52; Cl -0.98 1.59 1.37"}}, {"copies": 7, "per_nm²": 7.2, "each_further_copy_eV": {"rev-vdW-DF2": -1.72, "r²SCAN+rVV10": -1.81, "optB88-vdW": -1.7, "RPBE": -1.14, "range": "0.67 eV, 42% of their mean size (0.11 eV without RPBE)", "signs": "agree"}, "mean_of_all_copies_eV": {"rev-vdW-DF2": -2.09, "r²SCAN+rVV10": -2.19, "optB88-vdW": -2.13, "RPBE": -1.63}, "in_rev-vdW-DF2": {"copies_by_their_bonds": {"Cl to 1 Si and 2 Ti": 2, "Cl to 1 Ti": 2, "Cl to 2 Ti": 2, "Cl to 1 Si and 1 Ti": 1}, "bonds_to_the_slab_Å": {"Cl–Si": "2.26 to 2.31", "Cl–Ti": "2.24 to 2.67"}, "to_the_nearest_other_copy_Å": "3.19 to 3.92", "mean_bader_charge_e": -0.61, "work_function_eV": 5.59, "largest_move_of_a_slab_atom_Å": 0.32, "the_last_copy_is_bonded": "Cl to 1 Ti", "the_last_copy's_wavenumbers_cm-1": "57 85 301", "structure_Å": "Cl 7.66 6.05 1.42; Cl 0.70 5.13 2.14; Cl 4.33 6.37 1.86; Cl 12.09 0.78 1.59; Cl 3.93 2.75 1.37; Cl 0.08 8.54 1.52; Cl 7.86 1.77 2.13"}}, {"copies": 8, "per_nm²": 8.2, "each_further_copy_eV": {"rev-vdW-DF2": -1.49, "r²SCAN+rVV10": -1.55, "optB88-vdW": -1.44, "RPBE": -0.83, "range": "0.72 eV, 54% of their mean size (0.11 eV without RPBE)", "signs": "agree"}, "mean_of_all_copies_eV": {"rev-vdW-DF2": -2.01, "r²SCAN+rVV10": -2.11, "optB88-vdW": -2.04, "RPBE": -1.53}, "in_rev-vdW-DF2": {"copies_by_their_bonds": {"Cl to 2 Ti": 4, "Cl to 1 Si and 1 Ti": 4}, "bonds_to_the_slab_Å": {"Cl–Si": "2.27", "Cl–Ti": "2.48 to 2.51"}, "to_the_nearest_other_copy_Å": "3.28", "mean_bader_charge_e": -0.62, "work_function_eV": 5.36, "largest_move_of_a_slab_atom_Å": 0.24, "the_last_copy_is_bonded": "Cl to 1 Si and 1 Ti", "the_last_copy's_wavenumbers_cm-1": "98 156 243", "structure_Å": "Cl 9.68 1.06 1.46; Cl 7.40 5.51 1.46; Cl 3.31 2.78 1.46; Cl 1.04 7.23 1.46; Cl 4.31 6.51 1.87; Cl 6.59 2.07 1.87; Cl 0.05 4.12 1.87; Cl -2.22 8.57 1.87"}}, {"copies": 10, "per_nm²": 10.3, "each_further_copy_eV": {"rev-vdW-DF2": -0.76, "r²SCAN+rVV10": -0.86, "optB88-vdW": -0.77, "RPBE": -0.04, "range": "0.82 eV, 135% of their mean size (0.10 eV without RPBE)", "signs": "agree"}, "mean_of_all_copies_eV": {"rev-vdW-DF2": -1.76, "r²SCAN+rVV10": -1.86, "optB88-vdW": -1.79, "RPBE": -1.23}, "in_rev-vdW-DF2": {"copies_by_their_bonds": {"Cl to 1 Si and 2 Ti": 3, "Cl to 1 Si and 1 Ti": 2, "Cl to 1 Ti": 2, "Cl to 2 Ti": 2, "Cl to 1 Si": 1}, "bonds_to_the_slab_Å": {"Cl–Si": "2.15 to 2.54", "Cl–Ti": "2.24 to 2.71"}, "to_the_nearest_other_copy_Å": "2.87 to 3.26", "mean_bader_charge_e": -0.6, "work_function_eV": 5.5, "largest_move_of_a_slab_atom_Å": 0.43, "the_last_copy_is_bonded": "Cl to 1 Si and 2 Ti", "the_last_copy's_wavenumbers_cm-1": "155 162 280", "structure_Å": "Cl 6.66 2.27 1.76; Cl 2.97 7.24 2.30; Cl 0.45 5.21 2.00; Cl 4.82 4.87 1.46; Cl 2.73 2.59 1.59; Cl 5.79 7.94 1.36; Cl 8.14 5.11 1.60; Cl -2.36 8.31 1.89; Cl 0.41 8.81 1.37; Cl 9.81 1.96 1.45"}}, {"copies": 12, "per_nm²": 12.3, "each_further_copy_eV": {"rev-vdW-DF2": -0.46, "r²SCAN+rVV10": -0.48, "optB88-vdW": -0.42, "RPBE": 0.31, "range": "0.79 eV, 189% of their mean size (0.06 eV without RPBE)", "signs": "differ, but only by RPBE's"}, "mean_of_all_copies_eV": {"rev-vdW-DF2": -1.54, "r²SCAN+rVV10": -1.63, "optB88-vdW": -1.56, "RPBE": -0.97}, "in_rev-vdW-DF2": {"copies_by_their_bonds": {"Cl to 1 Si and 2 Ti": 6, "Cl to 1 Si and 1 Ti": 4, "Cl to 1 Ti": 2}, "bonds_to_the_slab_Å": {"Cl–Si": "2.16 to 2.53", "Cl–Ti": "2.39 to 2.77"}, "to_the_nearest_other_copy_Å": "2.90 to 3.11", "mean_bader_charge_e": -0.6, "work_function_eV": 5.67, "largest_move_of_a_slab_atom_Å": 0.41, "the_last_copy_is_bonded": "Cl to 1 Si and 2 Ti", "the_last_copy's_wavenumbers_cm-1": "181 222 275", "structure_Å": "Cl 3.65 0.02 2.13; Cl 4.33 6.03 2.00; Cl 1.38 4.46 2.13; Cl 6.61 1.59 2.00; Cl -1.18 5.88 1.28; Cl 9.29 0.16 1.24; Cl 3.89 2.95 1.30; Cl -3.76 7.40 2.04; Cl 1.09 1.44 1.28; Cl 7.01 4.61 1.24; Cl -1.49 2.95 2.04; Cl 1.62 7.39 1.30"}}, {"copies": 13, "per_nm²": 13.3, "each_further_copy_eV": {"rev-vdW-DF2": 1.26, "r²SCAN+rVV10": 1.25, "optB88-vdW": 1.39, "RPBE": 2.21, "range": "0.96 eV, 63% of their mean size (0.14 eV without RPBE)", "signs": "agree"}, "mean_of_all_copies_eV": {"rev-vdW-DF2": -1.33, "r²SCAN+rVV10": -1.41, "optB88-vdW": -1.33, "RPBE": -0.73}, "in_rev-vdW-DF2": {"copies_by_their_bonds": {"Cl to 1 Si and 2 Ti": 7, "Cl to 1 Si": 2, "Cl to 1 Ti": 2, "Cl to 2 Ti": 1, "Cl to 1 Si and 1 Ti": 1}, "bonds_to_the_slab_Å": {"Cl–Si": "2.13 to 2.72", "Cl–Ti": "2.30 to 2.65"}, "to_the_nearest_other_copy_Å": "2.71 to 3.00", "mean_bader_charge_e": -0.59, "work_function_eV": 5.71, "largest_move_of_a_slab_atom_Å": 0.55, "the_last_copy_is_bonded": "Cl to 1 Si and 2 Ti", "the_last_copy's_wavenumbers_cm-1": "205 208 307", "structure_Å": "Cl -1.17 6.07 1.22; Cl 5.58 2.71 2.34; Cl 0.66 4.21 2.24; Cl 4.07 4.99 1.31; Cl 2.63 2.42 1.28; Cl 5.00 7.59 2.14; Cl -2.86 8.21 2.47; Cl 4.42 0.05 1.45; Cl 1.72 6.79 1.36; Cl 8.55 3.29 1.46; Cl 7.00 5.52 1.44; Cl 10.67 1.34 1.42; Cl 7.41 0.52 1.37"}}], "denser_layers": "With 14 copies PET-MAD's relaxations left no such layer: one of the slab's atoms left its site (51 starts); a copy rose out of contact with the slab (9 starts); two copies came within bonding distance (4 starts). DFT didn't try that count. ", "lower_structures": ["In rev-vdW-DF2, with 12 in the cell, a start in which one of the slab's atoms left its site ended 3.93 eV a cell lower, so that layer is at best metastable.", "In rev-vdW-DF2, with 13 in the cell, a start in which one of the slab's atoms left its site ended 6.00 eV a cell lower, so that layer is at best metastable."], "whether_the_methods_agree_on_further_copies": {"margin_eV": 0.05, "on_each_member's_sign": {"agree": 8, "disagree": 1, "too_close_to_tell": 1}, "on_each_pair's_order": {"agree": 43, "disagree": 0, "too_close_to_tell": 2}}, "run_times": ["a search for a fragment's layers with the learned potential PET-MAD (78 atoms): 1,941 s on 16 vCPUs (AMD EPYC).", "anneals by molecular dynamics, and relaxations with a learned potential, and not DFT, 10 runs (65 to 77 atoms): 79 to 129 s each on one shared H100.", "relaxations with a learned potential, and not DFT, 10 runs (65 to 77 atoms): 1 to 3 s each on one shared H100.", "rev-vdW-DF2 relaxation of a slab in our DFT code, 40 runs (64 to 77 atoms): 26 to 438 s each on 16 vCPUs (AMD EPYC, Intel Xeon).", "rev-vdW-DF2 single point on a slab in our DFT code, with a search for lower electronic states, 12 runs (64 to 77 atoms): 60 to 622 s each on 16 vCPUs (AMD EPYC, Intel Xeon).", "r²SCAN+rVV10 single point on a slab in our DFT code, with a search for lower electronic states, 11 runs (64 to 77 atoms): 80 to 445 s each on 16 vCPUs (AMD EPYC, Intel Xeon).", "optB88-vdW single point on a slab in our DFT code, with a search for lower electronic states, 11 runs (64 to 77 atoms): 28 to 74 s each on 16 vCPUs (AMD EPYC, Intel Xeon).", "RPBE single point on a slab in our DFT code, with a search for lower electronic states, 11 runs (64 to 77 atoms): 17 to 110 s each on 16 vCPUs (AMD EPYC, Intel Xeon).", "rev-vdW-DF2 force constants of an adsorbate by finite differences in our DFT code, 10 runs (65 to 77 atoms): 50 to 204 s each on 16 vCPUs (AMD EPYC, Intel Xeon)."]}